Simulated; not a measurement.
{"material": "amorphous Mg₀.₇Hf₀.₃O₁.₃ on SiGe", "family": "amorphous insulators on silicon, germanium and other cubic channels", "design": {"channel": "SiGe", "host": "Mg", "guest": "Hf", "share": 0.3, "nitrogen": 0}, "what": "one periodic stack of amorphous Mg₀.₇Hf₀.₃O₁.₃ and SiGe(001), with two interfaces", "formula": "Hf18Mg42Ge44O94Si44", "method": "A stack is periodic, with two abrupt interfaces on SiGe(001), and has no native oxide, interlayer, hydrogen or fixed charge. The insulator has just enough extra anions to take the electrons of the faces' cut bonds. The channel is an unstrained, ordered cell of eight atoms, and not a random alloy. The insulator was melted and quenched between the faces by the learned potential PET-MAD, with every mass set to 25 u, under restraints that keep the channel whole, its back bonds free of anions, the anions apart and the film unpolarised. Then r²SCAN relaxed it for up to about eight steps at one k-point, with the channel's inner planes held, and lined up the two sides by the potentials at their atoms. The insulator's edges are medians over 6 cells of the glass alone, which PET-MAD quenched and r²SCAN relaxed. They are from PBE0 with 1/ε∞ of exact exchange, in one snapshot of PET-MAD's zero-point and 300 K vibrations. The channel's edges are HSE06's at r²SCAN's lattice, with the valence edge raised as spin–orbit coupling raises r²SCAN's. The code is our DFT code, but for the channel's lattice and spin–orbit shift and the glass's ε∞, which are VASP's.", "check_against_measurements": {"summary": "This method failed its check, against internal photoemission from one group on 12 channels and photoemission from seven groups on silicon. Between channels, a change in the insulator's conduction edge over the channel's valence edge was 0.68 eV off (root mean square), where 0.5 was allowed and predicting no change gives 0.70. A change of insulator was 0.69 eV off for electrons, against 0.64, and 0.87 for holes, against 0.92. Without silica, both were about twice as far off as predicting no change. Against internal photoemission, the conduction edges of insulators other than silica lay 0.5 eV too low on silicon, on average, and 0.5 eV too high on germanium. Barriers for holes were 0.7 eV too high on average, and Al₂O₃'s and HfO₂'s on silicon 0.9 to 2.3 eV too high. Nine of the alloy channels weren't compared, SiGe among them. The channel's gap, which the barrier for electrons subtracts, is unchecked, as are the density, the permittivity and the bonds.", "properties": {}}, "caveats": ["The potential feels no long-range field, and it sets where the ions near the interface end up, and so the interface's dipole. Melting eight pairs again in r²SCAN moved their mean barriers by up to 0.7 eV, and the standard errors leave that out.", "A stack has a gap if r²SCAN gives it over 0.3 eV at its one k-point. The others are averaged in, and the mean is unsound if they are the majority.", "By our own rule, a cell is partly crystallised if its cations' strongest Bragg peak is over half a perfect crystal's. Glassy ones have 0.15 to 0.4 of it, and some lie between.", "The hybrid's gaps of these glasses can miss those of real films by about 2 eV either way. Silica's is 9.9 eV against a measured 8.9 (Afanas'ev and Stesmans, 2000)."], "this_stack": {"electron_barrier_ev": 1.589, "hole_barrier_ev": 3.529, "r2scan_gap_at_one_k_point_ev": 0.904}, "mean_of_all_stacks": {"electron_barrier_ev": 1.833, "hole_barrier_ev": 3.284, "percent_with_a_gap": 90.0}, "partly_crystallised": false, "strongest_bragg_peak_of_the_cations": 0.243, "mean_atom_of_the_channel_faces": {"bonds_to_insulator_anions": 2.125, "bonds_to_insulator_cations": 0.062, "bonds_along_the_face": 0.0, "share_with_under_four_bonds": 0.0}, "largest_force_left_ev_angstrom": 0.09, "quench_ps": 15.0, "structure_from_learned_potential": {"lattice_angstrom": [[11.106, 0.0, 0.0], [0.0, 11.106, 0.0], [0.0, 0.0, 30.806]], "sites_fractional": [["Si", 0.0303, 0.0094, 0.4507], ["Ge", 0.2435, 0.2221, 0.4475], ["Si", 0.0172, 0.5135, 0.4489], ["Ge", 0.229, 0.7239, 0.4492], ["Si", 0.5824, 0.9998, 0.4832], ["Ge", 0.7145, 0.229, 0.4467], ["Si", 0.5226, 0.5126, 0.4532], ["Ge", 0.7346, 0.7277, 0.4504], ["Si", 0.1247, 0.3715, 0.4069], ["Ge", 0.3983, 0.1008, 0.4078], ["Si", 0.1236, 0.8724, 0.4039], ["Ge", 0.3815, 0.6182, 0.4066], ["Si", 0.6133, 0.3759, 0.4031], ["Ge", 0.8804, 0.1181, 0.4092], ["Si", 0.6158, 0.8848, 0.415], ["Ge", 0.8774, 0.618, 0.4046], ["Si", 0.9997, 0.2491, 0.3622], ["Ge", 0.2504, 0.0021, 0.3606], ["Si", 0.0005, 0.7477, 0.3606], ["Ge", 0.2485, 0.497, 0.361], ["Si", 0.4949, 0.2451, 0.3604], ["Ge", 0.7449, 0.9972, 0.3639], ["Si", 0.5019, 0.755, 0.364], ["Ge", 0.7452, 0.4973, 0.3599], ["Si", 0.1223, 0.125, 0.3155], ["Ge", 0.3778, 0.375, 0.3155], ["Si", 0.1223, 0.625, 0.3155], ["Ge", 0.3778, 0.875, 0.3155], ["Si", 0.6223, 0.125, 0.3155], ["Ge", 0.8778, 0.375, 0.3155], ["Si", 0.6223, 0.625, 0.3155], ["Ge", 0.8778, 0.875, 0.3155], ["Si", 0.0027, 0.0, 0.2704], ["Ge", 0.2472, 0.25, 0.2704], ["Si", 0.0027, 0.5, 0.2704], ["Ge", 0.2472, 0.75, 0.2704], ["Si", 0.5027, 0.0, 0.2704], ["Ge", 0.7472, 0.25, 0.2704], ["Si", 0.5027, 0.5, 0.2704], ["Ge", 0.7472, 0.75, 0.2704], ["Si", 0.1223, 0.375, 0.2253], ["Ge", 0.3778, 0.125, 0.2253], ["Si", 0.1223, 0.875, 0.2253], ["Ge", 0.3778, 0.625, 0.2253], ["Si", 0.6223, 0.375, 0.2253], ["Ge", 0.8778, 0.125, 0.2253], ["Si", 0.6223, 0.875, 0.2253], ["Ge", 0.8778, 0.625, 0.2253], ["Si", 0.0027, 0.25, 0.1803], ["Ge", 0.2472, 0.0, 0.1803], ["Si", 0.0027, 0.75, 0.1803], ["Ge", 0.2472, 0.5, 0.1803], ["Si", 0.5027, 0.25, 0.1803], ["Ge", 0.7472, 0.0, 0.1803], ["Si", 0.5027, 0.75, 0.1803], ["Ge", 0.7472, 0.5, 0.1803], ["Si", 0.1223, 0.125, 0.1352], ["Ge", 0.3778, 0.375, 0.1352], ["Si", 0.1223, 0.625, 0.1352], ["Ge", 0.3778, 0.875, 0.1352], ["Si", 0.6223, 0.125, 0.1352], ["Ge", 0.8778, 0.375, 0.1352], ["Si", 0.6223, 0.625, 0.1352], ["Ge", 0.8778, 0.875, 0.1352], ["Si", 0.0068, 0.001, 0.0897], ["Ge", 0.2467, 0.2494, 0.0913], ["Si", 0.9998, 0.507, 0.0912], ["Ge", 0.2468, 0.7466, 0.0869], ["Si", 0.5063, 0.0002, 0.0915], ["Ge", 0.7465, 0.2474, 0.0877], ["Si", 0.5054, 0.502, 0.087], ["Ge", 0.7522, 0.7395, 0.0897], ["Si", 0.1225, 0.3816, 0.0493], ["Ge", 0.3874, 0.1321, 0.049], ["Si", 0.1229, 0.8793, 0.0422], ["Ge", 0.3827, 0.6289, 0.0383], ["Si", 0.6281, 0.3786, 0.0406], ["Ge", 0.887, 0.1238, 0.0433], ["Si", 0.6259, 0.8726, 0.0483], ["Ge", 0.9019, 0.642, 0.0421], ["Si", 0.9969, 0.2735, 0.0027], ["Ge", 0.2734, 0.0026, 0.0008], ["Si", 0.0153, 0.8009, 0.9828], ["Ge", 0.2608, 0.4724, 0.9964], ["Si", 0.4855, 0.2632, 0.0003], ["Ge", 0.7753, 0.9685, 0.0028], ["Si", 0.4879, 0.7901, 0.9995], ["Ge", 0.7875, 0.4891, 0.9992], ["Mg", 0.5409, 0.5352, 0.6047], ["O", 0.5297, 0.4227, 0.7233], ["Mg", 0.1519, 0.3353, 0.5395], ["Mg", 0.8536, 0.2882, 0.6736], ["O", 0.6632, 0.3401, 0.8872], ["Hf", 0.1951, 0.9303, 0.8963], ["O", 0.9004, 0.3697, 0.978], ["O", 0.2612, 0.9596, 0.5548], ["Hf", 0.7018, 0.0431, 0.8371], ["Mg", 0.0506, 0.7513, 0.6258], ["O", 0.7828, 0.7611, 0.5041], ["Mg", 0.3203, 0.4951, 0.8879], ["O", 0.0016, 0.6682, 0.7097], ["Hf", 0.8454, 0.7142, 0.8333], ["Mg", 0.533, 0.2836, 0.6854], ["O", 0.0303, 0.7762, 0.5609], ["O", 0.1366, 0.1041, 0.4619], ["O", 0.8584, 0.3115, 0.6042], ["Hf", 0.513, 0.2983, 0.852], ["O", 0.8346, 0.2386, 0.7337], ["O", 0.7289, 0.2988, 0.4991], ["O", 0.0627, 0.9018, 0.9463], ["O", 0.456, 0.878, 0.603], ["O", 0.9916, 0.2612, 0.5388], ["O", 0.9616, 0.4645, 0.4946], ["Mg", 0.0806, 0.9435, 0.5525], ["Mg", 0.2322, 0.7213, 0.8216], ["O", 0.1997, 0.8971, 0.83], ["O", 0.4573, 0.4496, 0.4947], ["Mg", 0.0985, 0.4483, 0.6395], ["O", 0.3943, 0.2381, 0.8019], ["O", 0.4712, 0.3801, 0.6335], ["O", 0.5703, 0.1106, 0.8776], ["O", 0.3149, 0.3068, 0.7095], ["Mg", 0.068, 0.0149, 0.6779], ["O", 0.542, 0.7496, 0.9533], ["O", 0.8277, 0.1176, 0.8844], ["O", 0.6668, 0.9581, 0.6289], ["Hf", 0.0513, 0.4601, 0.8316], ["O", 0.4086, 0.7476, 0.81], ["Hf", 0.408, 0.7333, 0.7439], ["Mg", 0.177, 0.6419, 0.7125], ["O", 0.9126, 0.0275, 0.574], ["O", 0.4194, 0.6311, 0.5722], ["O", 0.1214, 0.0373, 0.6141], ["O", 0.3451, 0.0132, 0.7673], ["O", 0.5773, 0.9616, 0.7984], ["Mg", 0.3603, 0.2586, 0.6077], ["Mg", 0.6119, 0.6236, 0.9184], ["Mg", 0.1364, 0.3088, 0.7286], ["O", 0.8092, 0.7871, 0.7759], ["Mg", 0.3334, 0.5611, 0.5248], ["O", 0.3854, 0.93, 0.8859], ["Mg", 0.4076, 0.9211, 0.8227], ["O", 0.8511, 0.0949, 0.8024], ["Mg", 0.3463, 0.0941, 0.5248], ["O", 0.3502, 0.3089, 0.8845], ["Mg", 0.3227, 0.6507, 0.6234], ["Hf", 0.5866, 0.7928, 0.6441], ["Mg", 0.6397, 0.0573, 0.6834], ["O", 0.6479, 0.4243, 0.5643], ["Mg", 0.4006, 0.763, 0.9108], ["O", 0.0106, 0.3965, 0.6947], ["O", 0.2993, 0.7245, 0.5003], ["O", 0.955, 0.5877, 0.8008], ["O", 0.8987, 0.3363, 0.8236], ["Mg", 0.6881, 0.1833, 0.9218], ["O", 0.1745, 0.5089, 0.5469], ["O", 0.2234, 0.7787, 0.7549], ["O", 0.9865, 0.9498, 0.4951], ["O", 0.4915, 0.4495, 0.8193], ["O", 0.0349, 0.0256, 0.8826], ["Mg", 0.6496, 0.8491, 0.7513], ["O", 0.847, 0.5504, 0.5554], ["Mg", 0.4989, 0.1154, 0.7768], ["Mg", 0.3774, 0.4692, 0.6835], ["Hf", 0.6448, 0.5551, 0.7107], ["O", 0.9487, 0.8675, 0.6553], ["O", 0.9617, 0.5062, 0.8898], ["O", 0.1199, 0.117, 0.8091], ["O", 0.4717, 0.18, 0.5614], ["O", 0.7093, 0.6172, 0.859], ["O", 0.7699, 0.4811, 0.7509], ["O", 0.0931, 0.2989, 0.8715], ["Mg", 0.3822, 0.824, 0.5425], ["Mg", 0.8159, 0.5865, 0.6203], ["O", 0.161, 0.3799, 0.7872], ["O", 0.2408, 0.9586, 0.6887], ["O", 0.1847, 0.5696, 0.8523], ["O", 0.2316, 0.5444, 0.6605], ["Mg", 0.2347, 0.2517, 0.8278], ["O", 0.2727, 0.0686, 0.9441], ["Mg", 0.6958, 0.6311, 0.5371], ["Mg", 0.5654, 0.0222, 0.5777], ["Mg", 0.5519, 0.3115, 0.5255], ["O", 0.4567, 0.9623, 0.5062], ["Mg", 0.4567, 0.0507, 0.9241], ["O", 0.3668, 0.1131, 0.6426], ["O", 0.3647, 0.3394, 0.983], ["O", 0.4921, 0.6292, 0.6639], ["Mg", 0.7857, 0.4673, 0.8907], ["O", 0.9336, 0.1281, 0.659], ["O", 0.5843, 0.1433, 0.4681], ["Mg", 0.5349, 0.6171, 0.8269], ["O", 0.5381, 0.1819, 0.9609], ["O", 0.7336, 0.7203, 0.6861], ["Mg", 0.2518, 0.2558, 0.9362], ["O", 0.7485, 0.0231, 0.9497], ["O", 0.3915, 0.8947, 0.9818], ["O", 0.6663, 0.6801, 0.5989], ["O", 0.6799, 0.2163, 0.6604], ["O", 0.2067, 0.4649, 0.9407], ["Hf", 0.2844, 0.9518, 0.6226], ["O", 0.7253, 0.4754, 0.6579], ["O", 0.627, 0.6069, 0.4737], ["O", 0.004, 0.9421, 0.7374], ["O", 0.0442, 0.6678, 0.9673], ["O", 0.1011, 0.6254, 0.4686], ["O", 0.7325, 0.5318, 0.948], ["Mg", 0.9387, 0.5212, 0.7349], ["O", 0.8697, 0.8477, 0.9756], ["Hf", 0.8916, 0.939, 0.9095], ["O", 0.22, 0.7847, 0.6289], ["O", 0.001, 0.5837, 0.6129], ["O", 0.3352, 0.5702, 0.7387], ["O", 0.4571, 0.6082, 0.8887], ["Hf", 0.8451, 0.3708, 0.5408], ["O", 0.1452, 0.1332, 0.7248], ["Mg", 0.039, 0.3912, 0.9281], ["O", 0.76, 0.9612, 0.7157], ["Hf", 0.9778, 0.1651, 0.8451], ["Mg", 0.0778, 0.6524, 0.9056], ["Hf", 0.7664, 0.3191, 0.7813], ["O", 0.6337, 0.2132, 0.804], ["O", 0.9595, 0.7753, 0.879], ["O", 0.2255, 0.7586, 0.9039], ["Hf", 0.1673, 0.9706, 0.7688], ["O", 0.7676, 0.887, 0.8625], ["O", 0.578, 0.6695, 0.7601], ["Mg", 0.8792, 0.072, 0.7404], ["Mg", 0.3898, 0.4006, 0.7673], ["Hf", 0.0236, 0.6067, 0.5453], ["O", 0.5127, 0.8481, 0.7044], ["Mg", 0.6747, 0.339, 0.6182], ["Hf", 0.325, 0.1177, 0.7064], ["O", 0.2735, 0.2503, 0.5046], ["O", 0.0854, 0.2436, 0.9623], ["Mg", 0.8374, 0.9217, 0.527], ["O", 0.1595, 0.2934, 0.6038], ["Mg", 0.8412, 0.9884, 0.631], ["Hf", 0.0034, 0.1761, 0.5988], ["O", 0.5078, 0.1323, 0.716], ["O", 0.6761, 0.9903, 0.524], ["Hf", 0.8876, 0.8083, 0.7138]]}, "structure_after_r2scan": {"lattice_angstrom": [[11.106, 0.0, 0.0], [0.0, 11.106, 0.0], [0.0, 0.0, 30.806]], "sites_fractional": [["Si", 0.0301, 0.0135, 0.4497], ["Ge", 0.2463, 0.2226, 0.4467], ["Si", 0.0207, 0.5169, 0.4474], ["Ge", 0.2301, 0.7306, 0.4478], ["Si", 0.5951, 0.9936, 0.483], ["Ge", 0.7169, 0.2303, 0.4465], ["Si", 0.5211, 0.5135, 0.4517], ["Ge", 0.7412, 0.721, 0.4502], ["Si", 0.1285, 0.3721, 0.4071], ["Ge", 0.398, 0.0962, 0.4083], ["Si", 0.1217, 0.8749, 0.4031], ["Ge", 0.3815, 0.6224, 0.4058], ["Si", 0.6116, 0.3726, 0.4029], ["Ge", 0.8804, 0.1217, 0.409], ["Si", 0.6252, 0.8786, 0.4159], ["Ge", 0.879, 0.615, 0.4027], ["Si", 0.0009, 0.2509, 0.3619], ["Ge", 0.2494, 0.003, 0.36], ["Si", 0.0006, 0.7481, 0.3598], ["Ge", 0.2495, 0.4982, 0.3605], ["Si", 0.4919, 0.2419, 0.3603], ["Ge", 0.746, 0.997, 0.3636], ["Si", 0.5049, 0.7569, 0.3637], ["Ge", 0.7432, 0.4948, 0.3593], ["Si", 0.1223, 0.125, 0.3155], ["Ge", 0.3778, 0.375, 0.3155], ["Si", 0.1223, 0.625, 0.3155], ["Ge", 0.3778, 0.875, 0.3155], ["Si", 0.6223, 0.125, 0.3155], ["Ge", 0.8778, 0.375, 0.3155], ["Si", 0.6223, 0.625, 0.3155], ["Ge", 0.8778, 0.875, 0.3155], ["Si", 0.0027, 0.0, 0.2704], ["Ge", 0.2472, 0.25, 0.2704], ["Si", 0.0027, 0.5, 0.2704], ["Ge", 0.2472, 0.75, 0.2704], ["Si", 0.5027, 0.0, 0.2704], ["Ge", 0.7472, 0.25, 0.2704], ["Si", 0.5027, 0.5, 0.2704], ["Ge", 0.7472, 0.75, 0.2704], ["Si", 0.1223, 0.375, 0.2253], ["Ge", 0.3778, 0.125, 0.2253], ["Si", 0.1223, 0.875, 0.2253], ["Ge", 0.3778, 0.625, 0.2253], ["Si", 0.6223, 0.375, 0.2253], ["Ge", 0.8778, 0.125, 0.2253], ["Si", 0.6223, 0.875, 0.2253], ["Ge", 0.8778, 0.625, 0.2253], ["Si", 0.0027, 0.25, 0.1803], ["Ge", 0.2472, 0.0, 0.1803], ["Si", 0.0027, 0.75, 0.1803], ["Ge", 0.2472, 0.5, 0.1803], ["Si", 0.5027, 0.25, 0.1803], ["Ge", 0.7472, 0.0, 0.1803], ["Si", 0.5027, 0.75, 0.1803], ["Ge", 0.7472, 0.5, 0.1803], ["Si", 0.1223, 0.125, 0.1352], ["Ge", 0.3778, 0.375, 0.1352], ["Si", 0.1223, 0.625, 0.1352], ["Ge", 0.3778, 0.875, 0.1352], ["Si", 0.6223, 0.125, 0.1352], ["Ge", 0.8778, 0.375, 0.1352], ["Si", 0.6223, 0.625, 0.1352], ["Ge", 0.8778, 0.875, 0.1352], ["Si", 0.0071, 0.0007, 0.0896], ["Ge", 0.2473, 0.249, 0.092], ["Si", 0.9988, 0.5076, 0.0912], ["Ge", 0.2474, 0.7469, 0.087], ["Si", 0.5067, 0.9982, 0.0908], ["Ge", 0.747, 0.2474, 0.088], ["Si", 0.5054, 0.5024, 0.0867], ["Ge", 0.752, 0.739, 0.0896], ["Si", 0.1219, 0.3798, 0.0502], ["Ge", 0.3878, 0.1332, 0.0493], ["Si", 0.1246, 0.8793, 0.0421], ["Ge", 0.382, 0.6297, 0.0374], ["Si", 0.63, 0.3788, 0.0406], ["Ge", 0.8865, 0.1234, 0.0428], ["Si", 0.6253, 0.8682, 0.0463], ["Ge", 0.9033, 0.6448, 0.0415], ["Si", 0.9984, 0.2733, 0.0029], ["Ge", 0.276, 0.0041, 0.0003], ["Si", 0.0186, 0.7993, 0.9834], ["Ge", 0.2616, 0.469, 0.9979], ["Si", 0.4868, 0.2626, 0.0013], ["Ge", 0.7754, 0.9672, 0.0024], ["Si", 0.4863, 0.7878, 0.9963], ["Ge", 0.7895, 0.4902, 0.9994], ["Mg", 0.5383, 0.5424, 0.6032], ["O", 0.5427, 0.4243, 0.719], ["Mg", 0.1576, 0.3407, 0.5391], ["Mg", 0.8493, 0.2971, 0.6756], ["O", 0.6631, 0.34, 0.8916], ["Hf", 0.1959, 0.9299, 0.8957], ["O", 0.9029, 0.3707, 0.9787], ["O", 0.266, 0.9695, 0.5536], ["Hf", 0.7062, 0.0441, 0.8368], ["Mg", 0.0512, 0.7629, 0.6236], ["O", 0.7934, 0.7472, 0.504], ["Mg", 0.3137, 0.4943, 0.8896], ["O", 0.005, 0.6739, 0.7116], ["Hf", 0.8453, 0.7207, 0.8333], ["Mg", 0.5334, 0.2846, 0.6817], ["O", 0.0169, 0.7878, 0.559], ["O", 0.1365, 0.1081, 0.4605], ["O", 0.858, 0.3131, 0.6018], ["Hf", 0.5222, 0.2936, 0.8541], ["O", 0.8139, 0.2531, 0.7371], ["O", 0.7291, 0.3016, 0.4991], ["O", 0.0678, 0.8981, 0.9454], ["O", 0.4589, 0.8834, 0.6028], ["O", 0.9985, 0.2659, 0.5379], ["O", 0.9597, 0.4727, 0.4929], ["Mg", 0.0855, 0.9533, 0.5514], ["Mg", 0.2322, 0.722, 0.8227], ["O", 0.2005, 0.8999, 0.8292], ["O", 0.4541, 0.4553, 0.494], ["Mg", 0.1018, 0.4581, 0.6388], ["O", 0.3984, 0.2516, 0.8014], ["O", 0.471, 0.3869, 0.6311], ["O", 0.5685, 0.114, 0.8782], ["O", 0.3221, 0.3121, 0.7091], ["Mg", 0.0713, 0.0216, 0.678], ["O", 0.5322, 0.7425, 0.9491], ["O", 0.8278, 0.1189, 0.8847], ["O", 0.6709, 0.9611, 0.6279], ["Hf", 0.0439, 0.4619, 0.832], ["O", 0.4121, 0.7465, 0.812], ["Hf", 0.4129, 0.7337, 0.7453], ["Mg", 0.1797, 0.644, 0.7144], ["O", 0.9184, 0.0348, 0.5747], ["O", 0.4172, 0.6395, 0.5711], ["O", 0.1266, 0.0475, 0.6141], ["O", 0.3471, 0.0204, 0.768], ["O", 0.579, 0.9621, 0.7986], ["Mg", 0.3629, 0.263, 0.606], ["Mg", 0.6113, 0.6134, 0.9171], ["Mg", 0.1404, 0.3148, 0.7262], ["O", 0.811, 0.794, 0.7757], ["Mg", 0.3312, 0.5694, 0.5236], ["O", 0.3872, 0.9302, 0.8849], ["Mg", 0.4088, 0.9228, 0.8217], ["O", 0.8591, 0.0832, 0.8031], ["Mg", 0.3571, 0.0976, 0.5225], ["O", 0.3538, 0.316, 0.8831], ["Mg", 0.3241, 0.6598, 0.6235], ["Hf", 0.5906, 0.7978, 0.6431], ["Mg", 0.6411, 0.0625, 0.6824], ["O", 0.6453, 0.4377, 0.5625], ["Mg", 0.4059, 0.7555, 0.9012], ["O", 0.012, 0.4013, 0.6929], ["O", 0.298, 0.7332, 0.4994], ["O", 0.9553, 0.5949, 0.8019], ["O", 0.8801, 0.3444, 0.8259], ["Mg", 0.6885, 0.1812, 0.9235], ["O", 0.1715, 0.5165, 0.5449], ["O", 0.2301, 0.78, 0.7546], ["O", 0.9898, 0.9539, 0.4945], ["O", 0.5648, 0.4301, 0.8104], ["O", 0.0365, 0.0282, 0.8823], ["Mg", 0.6526, 0.8553, 0.7508], ["O", 0.8518, 0.548, 0.5566], ["Mg", 0.5018, 0.1187, 0.7773], ["Mg", 0.3825, 0.4752, 0.6824], ["Hf", 0.6529, 0.5629, 0.7082], ["O", 0.9529, 0.8759, 0.6556], ["O", 0.9635, 0.5092, 0.8915], ["O", 0.1209, 0.1213, 0.8091], ["O", 0.4784, 0.1852, 0.56], ["O", 0.7134, 0.6182, 0.8591], ["O", 0.7754, 0.4994, 0.7494], ["O", 0.0905, 0.3022, 0.8709], ["Mg", 0.3841, 0.8275, 0.5429], ["Mg", 0.8207, 0.5932, 0.6202], ["O", 0.1405, 0.3806, 0.7853], ["O", 0.2453, 0.963, 0.6876], ["O", 0.1843, 0.5654, 0.8515], ["O", 0.2347, 0.5539, 0.6616], ["Mg", 0.2326, 0.26, 0.8249], ["O", 0.2742, 0.0688, 0.9433], ["Mg", 0.6964, 0.6198, 0.537], ["Mg", 0.5723, 0.0229, 0.5751], ["Mg", 0.5526, 0.3211, 0.5253], ["O", 0.4703, 0.9622, 0.5086], ["Mg", 0.4593, 0.0444, 0.9258], ["O", 0.3732, 0.1207, 0.6424], ["O", 0.3673, 0.3397, 0.9829], ["O", 0.4937, 0.6336, 0.6621], ["Mg", 0.7903, 0.4647, 0.89], ["O", 0.9363, 0.1381, 0.6607], ["O", 0.5946, 0.1362, 0.467], ["Mg", 0.551, 0.6071, 0.8238], ["O", 0.5372, 0.1793, 0.962], ["O", 0.7383, 0.7263, 0.6844], ["Mg", 0.2545, 0.2566, 0.9356], ["O", 0.7466, 0.0207, 0.9494], ["O", 0.3989, 0.9022, 0.9814], ["O", 0.6688, 0.6837, 0.598], ["O", 0.68, 0.2186, 0.6567], ["O", 0.208, 0.4624, 0.9421], ["Hf", 0.2886, 0.9608, 0.6216], ["O", 0.735, 0.4774, 0.657], ["O", 0.6292, 0.6035, 0.472], ["O", 0.0068, 0.9501, 0.7373], ["O", 0.0513, 0.6683, 0.9664], ["O", 0.102, 0.6313, 0.4664], ["O", 0.7362, 0.532, 0.9478], ["Mg", 0.9448, 0.5236, 0.7352], ["O", 0.8741, 0.8506, 0.9753], ["Hf", 0.8944, 0.9392, 0.9094], ["O", 0.2205, 0.7942, 0.6232], ["O", 0.0067, 0.5944, 0.6117], ["O", 0.3461, 0.5677, 0.7406], ["O", 0.461, 0.5916, 0.8833], ["Hf", 0.8522, 0.3712, 0.5388], ["O", 0.1506, 0.1391, 0.7245], ["Mg", 0.0406, 0.3928, 0.9289], ["O", 0.7625, 0.9681, 0.7147], ["Hf", 0.976, 0.167, 0.8449], ["Mg", 0.0776, 0.6548, 0.9048], ["Hf", 0.7427, 0.3453, 0.7836], ["O", 0.6389, 0.2052, 0.806], ["O", 0.9645, 0.779, 0.8776], ["O", 0.2298, 0.7555, 0.8996], ["Hf", 0.1684, 0.9773, 0.7691], ["O", 0.7681, 0.8865, 0.8636], ["O", 0.5825, 0.6711, 0.76], ["Mg", 0.8757, 0.0861, 0.7401], ["Mg", 0.4178, 0.3981, 0.7639], ["Hf", 0.0204, 0.6153, 0.5437], ["O", 0.516, 0.8484, 0.7042], ["Mg", 0.6783, 0.3458, 0.6157], ["Hf", 0.3292, 0.1217, 0.7061], ["O", 0.2769, 0.2519, 0.5039], ["O", 0.0865, 0.2429, 0.9623], ["Mg", 0.8507, 0.9079, 0.5293], ["O", 0.1635, 0.3023, 0.6035], ["Mg", 0.844, 0.9975, 0.632], ["Hf", 0.0051, 0.1835, 0.5993], ["O", 0.512, 0.1378, 0.7163], ["O", 0.6911, 0.983, 0.5231], ["Hf", 0.8925, 0.8155, 0.7142]]}, "definitions": "The barrier for holes is the channel's valence edge less the insulator's, and that for electrons is the insulator's conduction edge less the channel's. By our own rule, the glass's valence edge passes over one filled level for every 20 anions, which in oxides usually puts it 0.2 to 0.7 eV under the highest, and with nitrogen can put it further. Its conduction edge passes over up to as many empty levels that are spread over fewer than ten atoms.", "run_times": ["r²SCAN and HSE06 on the channel's crystal in our DFT code (8 atoms): 40 s on 16 vCPUs (AMD EPYC).", "melt, quench and vibrations of the glass with PET-MAD, 6 runs (115 atoms): 2,476 to 5,601 s each on 4 vCPUs (AMD EPYC).", "r²SCAN relaxation of the glass in our DFT code, 6 runs (115 atoms): 113 to 581 s each on 16 vCPUs (AMD EPYC, Intel Xeon).", "levels of the glass in our DFT code, once with HSE06 and twice with dielectric-dependent PBE0, 6 runs (115 atoms): 352 to 670 s each on 16 vCPUs (AMD EPYC, Intel Xeon).", "melt and quench of the insulator on the channel with PET-MAD, 10 runs (242 atoms): 709 to 1,594 s each on 16 vCPUs (AMD EPYC, Intel Xeon).", "r²SCAN relaxation of the stack in our DFT code, 10 runs (242 atoms): 151 to 756 s each on 16 vCPUs (AMD EPYC, Intel Xeon)."]}